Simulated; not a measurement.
{"formula": "MgPt2Au8", "space_group": "C2/m", "property": "Mössbauer parameters", "of": {"nucleus": "197Au"}, "method": {"name": "r²SCAN", "program": "dft", "known_error": "Those of linear gold(I) were 11 to 38% too small, and those of square-planar gold(III) up to 1.9 mm/s off, most of all where the measured one is near zero."}, "notes": ["Spin–orbit coupling is left out, which can move the gradients at and beside Pt and Au. In our tests it moved some heavy elements' by next to nothing, and Bi's in Bi₂Se₃ by over half."], "caution": "Some of these results are doubtful; see the notes after them.", "values": {"sites": {"Au1": {"isomer_shift_mm_per_s": null, "quadrupole_splitting_mm_per_s": 0.76, "Vzz_1e21_V_per_m2": 7.15, "asymmetry": 0.1, "Vzz_axis": "along its bonds to Au and Mg"}, "Au2": {"isomer_shift_mm_per_s": null, "quadrupole_splitting_mm_per_s": 0.88, "Vzz_1e21_V_per_m2": 8.32, "asymmetry": 0.05, "Vzz_axis": "along a (along its bonds to Au and Mg)"}, "Au3": {"isomer_shift_mm_per_s": null, "quadrupole_splitting_mm_per_s": -0.45, "Vzz_1e21_V_per_m2": -4.29, "asymmetry": 0.02, "Vzz_axis": "at 22° to its shortest bond (to Pt)"}, "Au4": {"isomer_shift_mm_per_s": null, "quadrupole_splitting_mm_per_s": -0.79, "Vzz_1e21_V_per_m2": -7.21, "asymmetry": 0.45, "Vzz_axis": "at 58° to its shortest bond (to Au)"}}}, "structure": {"cell": {"a": 14.66, "b": 4.106, "c": 6.399, "beta": 104.72}, "sites": [["Mg", "2a", 0, 0, 0], ["Pt", "4i", 0.2734, 0, 0.3689], ["Au", "4i", 0.0919, 0, 0.4513], ["Au", "4i", 0.1823, 0, 0.9115], ["Au", "4i", 0.3643, 0, 0.8155], ["Au", "4i", 0.4524, 0, 0.2677]], "relaxed_in": "r²SCAN", "starting_structure": "a calculated one from the Alexandria database"}, "ground_state": {"method": "r²SCAN", "program": "dft", "energy_above_hull_meV_per_atom": 68, "magnetic_order": "none"}, "notes_on_the_results": {"notes": ["The parameters are for atoms at rest. Velocities are for the γ ray of 77.3 keV. The splitting has the sign of eQVzz, for the ground level's tabulated quadrupole moment Q of +547 mb (Stone, IAEA, INDC(NDS)-0833, 2021). A site's number counts its element's sites in the structure's order.", "At Au1 the isomer shift comes out as −0.25 mm/s.", "At Au2 the isomer shift comes out as −0.29 mm/s.", "At Au3 the isomer shift comes out as +0.09 mm/s.", "At Au3, a coarser mesh of k-points changes the quadrupole splitting by 0.02 mm/s.", "At Au4 the isomer shift comes out as +0.20 mm/s.", "By Löwdin's projections in the DFT code, Au1's d orbitals hold 9.76 electrons, and dxy + dx²−y² − (dxz + dyz)/2 − dz² is −0.01, with z along the axis of Vzz; Au2's d orbitals hold 9.76 electrons, and dxy + dx²−y² − (dxz + dyz)/2 − dz² is 0.00, with z along the axis of Vzz; Au4's d orbitals hold 9.77 electrons, and dxy + dx²−y² − (dxz + dyz)/2 − dz² is +0.01, with z along the axis of Vzz. These counts move charge from anions to cations, so they compare only between sites with like neighbours, and to about 0.03 electron. A positive imbalance makes Vzz more positive, but uneven p orbitals, which aren't counted, often outweigh it.", "The isomer shift is against a source in Pt, from the density at the nucleus by a straight line that is fitted to the measured shifts of 12 sites. It misses those by nearly a fifth of their range, so the shift isn't given as a value."]}, "run_times": {"this_property": ["r²SCAN single point with electric field gradients (11 atoms, 1,080 k-points): 62 s on 16 vCPUs (Intel Xeon).", "r²SCAN single point with electric field gradients on a coarser k-mesh as a check (11 atoms, 540 k-points): 37 s on 4 vCPUs (AMD EPYC).", "r²SCAN single point (11 atoms, 540 k-points): 24 s on 16 vCPUs (AMD EPYC).", "Together these used 25 vCPU-minutes."]}}